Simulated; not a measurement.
{"series": "Adatoms on one layer of pseudomorphic Rh on Cu(111)", "what_changes": "the adatom", "about": "These values are gathered from the members' own records, and the series may have further members that aren't given here. A pair of members is compared in the methods that have both. The methods disagree on it if two put it in opposite orders, each by more than any stated margin, and it's otherwise too close to tell if one is within that margin. Signs are counted likewise. A percentage is null where the mean size is within the margin. Agreement between methods doesn't show that they're right.", "quantities": [{"quantity": "barrier for hopping, in the easiest direction, in eV", "methods_and_checks": ["Plane-wave PAW in the DFT code. Sites and paths were searched on a learned potential that was corrected to each member's first method, and were converged in every semilocal one, while any hybrid's values are single points. A barrier for hopping is the highest saddle on the lowest route that was found from the adatom's lowest site to a copy of it, less that site's energy. On flat faces, mostly of metals, r²SCAN+rVV10's barriers have a median error of 26% against 87 measurements, which misses our mark of 20%. No strained, capped, alloyed or partly covered metal was among them."], "members": [{"member": "Co", "note": "Its own record lists a doubt.", "PBEsol": 0.173, "r²SCAN+rVV10": 0.075, "RPBE": 0.196}, {"member": "Cu", "note": "Its own record lists a doubt.", "PBEsol": 0.075, "r²SCAN+rVV10": 0.062, "RPBE": 0.078}, {"member": "Mo", "note": "Its own record lists a doubt.", "PBEsol": 0.3, "r²SCAN+rVV10": 0.297, "RPBE": 0.326}, {"member": "Ru", "note": "Its own record lists a doubt.", "PBEsol": 0.204, "r²SCAN+rVV10": 0.064, "RPBE": 0.197}, {"member": "Rh", "note": "Its own record lists a doubt.", "PBEsol": 0.079, "r²SCAN+rVV10": 0.094, "RPBE": 0.134}, {"member": "W", "note": "Its own record lists a doubt.", "PBEsol": 0.292, "r²SCAN+rVV10": 0.254, "RPBE": 0.287}], "agreement": {"margin": 0.02, "all methods": {"on_each_member's_sign": {"agree": 6, "disagree": 0}, "on_each_pair's_order": {"agree": 8, "disagree": 1, "too_close_to_tell": 6}}, "r²SCAN+rVV10 against PBEsol": {"on_each_member's_sign": {"agree": 6, "disagree": 0}, "on_each_pair's_order": {"agree": 8, "disagree": 1, "too_close_to_tell": 6}, "mean_difference": -0.0462, "mean_absolute_difference_as_percent_of_the_mean_size": 27.3, "mean_absolute_difference_in_changes_between_members_as_percent_of_their_mean_size": 60.4}, "RPBE against PBEsol": {"on_each_member's_sign": {"agree": 6, "disagree": 0}, "on_each_pair's_order": {"agree": 12, "disagree": 0, "too_close_to_tell": 3}, "mean_difference": 0.0158, "mean_absolute_difference_as_percent_of_the_mean_size": 10.6, "mean_absolute_difference_in_changes_between_members_as_percent_of_their_mean_size": 23.6}}}, {"quantity": "adsorption energy, in eV", "methods_and_checks": ["Plane-wave PAW in the DFT code. Sites and paths were searched on a learned potential that was corrected to each member's first method, and were converged in every semilocal one, while any hybrid's values are single points. An adsorption energy is from the clean slab and the free atom, and is negative where the atom binds. Against 26 measured adsorption energies of metal atoms, nearly all on metals, r²SCAN+rVV10's median error is 26% (0.53 eV; always guessing the measured median gives 15%), and it binds too strongly in 21. That misses our mark of 10%."], "members": [{"member": "Co", "note": "Its own record lists a doubt.", "PBEsol": -4.216, "r²SCAN+rVV10": -3.574, "RPBE": -3.133}, {"member": "Cu", "note": "Its own record lists a doubt.", "PBEsol": -3.22, "r²SCAN+rVV10": -3.227, "RPBE": -2.448}, {"member": "Mo", "note": "Its own record lists a doubt.", "PBEsol": -5.332, "r²SCAN+rVV10": -4.071, "RPBE": -4.192}, {"member": "Ru", "note": "Its own record lists a doubt.", "PBEsol": -5.196, "r²SCAN+rVV10": -4.23, "RPBE": -3.89}, {"member": "Rh", "note": "Its own record lists a doubt.", "PBEsol": -4.794, "r²SCAN+rVV10": -3.972, "RPBE": -3.587}, {"member": "W", "note": "Its own record lists a doubt.", "PBEsol": -6.778, "r²SCAN+rVV10": -5.786, "RPBE": -5.638}], "agreement": {"margin": 0.02, "all methods": {"on_each_member's_sign": {"agree": 6, "disagree": 0}, "on_each_pair's_order": {"agree": 14, "disagree": 1}}, "r²SCAN+rVV10 against PBEsol": {"on_each_member's_sign": {"agree": 6, "disagree": 0}, "on_each_pair's_order": {"agree": 14, "disagree": 1}, "mean_difference": 0.779, "mean_absolute_difference_as_percent_of_the_mean_size": 15.9, "mean_absolute_difference_in_changes_between_members_as_percent_of_their_mean_size": 35.0}, "RPBE against PBEsol": {"on_each_member's_sign": {"agree": 6, "disagree": 0}, "on_each_pair's_order": {"agree": 15, "disagree": 0}, "mean_difference": 1.11, "mean_absolute_difference_as_percent_of_the_mean_size": 22.5, "mean_absolute_difference_in_changes_between_members_as_percent_of_their_mean_size": 14.1}}}]}